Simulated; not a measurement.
{"formula": "Cu2InF6", "space_group": "Pnnm", "property": "band gap", "method": {"name": "HSE06, without phonons or spin–orbit coupling", "program": "dft", "known_error": "In our tests on 44 magnetic insulators of 3d metals, HSE06 missed the measured gap, mostly an edge of absorption, by 0.7 eV on average, and was usually too wide."}, "notes": ["The least direct gap is taken within one spin.", "HSE06 with spin–orbit coupling isn't set up here for magnets.", "Spin–orbit coupling, which is left out, may change this gap.", "Coordinates of k are in the reciprocal axes of the conventional cell.", "The remaining notes are on the crystal's structure and ground state.", "r²SCAN can choose the wrong magnetic order, or give one to a crystal that really has none."], "structure": {"cell": {"a": 4.778, "b": 5.805, "c": 8.884}, "sites": [["Cu", "4e", 0, 0, 0.1822], ["In", "2c", 0, 0.5, 0], ["F", "4g", 0.1777, 0.1662, 0], ["F", "8h", 0.2485, 0.1422, 0.3334]], "relaxed_in": "r²SCAN", "starting_structure": "a calculated one from the Alexandria database"}, "values": {"band_gap_eV": 0.51, "gap_type": "indirect", "valence_top_at": "zone-boundary point k = (0, 0.5, 0.5)", "conduction_bottom_at": "zone-boundary point k = (0.5, 0, 0.5)", "least_direct_gap_eV": 0.55, "least_direct_gap_at": "zone-boundary point k = (0.5, 0, 0.5)", "band_gap_with_spin_orbit_eV": null, "sizes_of_the_largest_moments_within_atomic_spheres_μB": {"Cu": 0.44}}, "ground_state": {"method": "r²SCAN", "program": "dft", "energy_above_hull_meV_per_atom": 88, "band_gap_eV": 0.1, "magnetic_order": "ferromagnetic"}, "notes_on_the_results": {"notes": ["Both edges belong to the minority spin."]}, "run_times": {"this_property": ["HSE06 single point with band energies, 4 runs (18 atoms, 32 k-points, spin-polarised): from 60 s (bands at 4 k-points) to 77 s (bands at 5 k-points) on 16 vCPUs (AMD EPYC), summing to 4.6 min.", "PBEsol+U single point, 2 runs (18 atoms, 12 k-points, spin-polarised): 9 to 11 s each on 4 vCPUs (AMD EPYC).", "PBEsol+U search for the lowest filling of the orbitals (18 atoms, 12 k-points, spin-polarised, light settings): 64 s on 4 vCPUs (AMD EPYC).", "HSE06 single point with band energies (18 atoms, 32 k-points, bands at 2 k-points, spin-polarised): 2.5 min on 16 vCPUs (AMD EPYC).", "Together these used 2.0 vCPU-hours."]}}